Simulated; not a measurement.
{"formula": "La3Au4Al2", "space_group": "C2/m", "property": "surface energy and work function", "of": {"face": "(0 1 0)", "termination": "La3Au4Al2, with La3Au4Al2 at 2.30 Å beneath it as cut"}, "method": {"name": "r²SCAN on a slab", "program": "dft", "known_error": "In our r²SCAN tests, work functions were 0.2 eV too low on average and up to 0.7 (37 faces of 16 crystals), and five elements' mean surface energies within 21% of measurement; compounds' are untested."}, "notes": ["The surface stress is rough: in our test on one face of a metal, it went from 0.8 to 1.9 N/m with the mesh and the thickness.", "The cut breaks 17.2 La–Au (3.13 to 3.32 Å), 8.6 La–Al (3.32 to 3.65 Å), 4.3 Au–Al (2.60 Å) and 2.1 Au–Au (2.91 Å) bonds per nm², for the two new faces together.", "The slab is bare and stoichiometric. A learned potential (PET-OMat) chose its cut and starting positions, from which r²SCAN relaxed it. A reconstruction may have been missed, and no other thickness was tried.", "The values leave out spin–orbit coupling."], "structure": {"cell": {"a": 11.395, "b": 4.599, "c": 8.908, "beta": 113.46}, "sites": [["La", "2a", 0, 0, 0], ["La", "4i", 0.366, 0, 0.3107], ["Au", "4i", 0.095, 0, 0.4101], ["Au", "4i", 0.2851, 0, 0.9268], ["Al", "4i", 0.3348, 0, 0.6635]], "relaxed_in": "r²SCAN", "starting_structure": "a calculated one from the Open Quantum Materials Database", "slab": {"atoms": 45, "thickness_A": 11.5, "surface_cell": {"a": 8.91, "b": 11.4, "gamma": 113.5}}}, "values": {"surface_energy_J_per_m2": 1.17, "work_function_eV": 3.61, "tensile_surface_stress_averaged_over_directions_N_per_m": 1.2, "outer_atoms_move_out_from_slab_middle_A": {"La": {"least": -0.27, "greatest": -0.07}, "Au": -0.12, "Al": 0.12}}, "ground_state": {"method": "r²SCAN", "program": "dft", "energy_above_hull_meV_per_atom": 4, "magnetic_order": "none"}, "run_times": {"this_property": ["The learned potential PET-OMat, first guess at the structure, which DFT may not use (9 atoms): 9 s on 4 vCPUs (AMD EPYC).", "The learned potential PET-OMat, screening and relaxations of candidate slabs, 3 runs (at most 112 atoms): from 37 s (1 face) to 3.6 min (16 faces) on 16 vCPUs (AMD EPYC), summing to 5.1 min.", "r²SCAN relaxation in a fixed cell, 3 runs (cell with vacuum, 6 steps): from 36 s (18 atoms, 64 k-points) to 2.6 min (27 atoms, 64 k-points) on 16 vCPUs, summing to 4.2 min.", "r²SCAN single point, 6 runs: from 49 s (9 atoms, 1,152 k-points) to 2.0 min (45 atoms, 35 k-points, cell with vacuum) on 16 vCPUs (Intel Xeon), summing to 7.7 min.", "Together these used 4.5 vCPU-hours.", "These runs were for 3 cuts of its faces together."]}}